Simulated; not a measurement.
{"film": "amorphous In–Ga–Zn oxide (In:Ga:Zn = 2:1:2)", "defect": "an oxygen vacancy", "method": "Plane-wave PAW DFT in VASP 6.6.1, with the potentials In_d, Ga_d_GW, Zn, O and H, at 450 eV, in a periodic amorphous cell of about 72 metal atoms, made self-consistent at the one k-point (¼, ¼, ¼). Each run begins with a rough one in PBEsol, which in a charged cell gives a BRMIX warning, as it starts from neutral atoms. Every run is a single point at a structure that r²SCAN relaxed in our DFT code, in a cell that a learned potential had quenched. A defect's structure is a minimum from a search about one site. It needn't be the lowest there, nor its charge the stable one. The cell has one defect for about 100 O, and a uniform background cancels any charge. Its O are matched to the perfect film's by the least movement, which also names any vacant site, and a distance from the defect is from the nearest of that site and its H. r²SCAN and LAK are meta-GGAs, and HSE06 is a screened hybrid. A shift is a core electron's binding energy, as XPS sees it, less its element's mean in the perfect cell. An initial-state shift has no hole, and is that of the depth of r²SCAN's 1s level, for the metals too. A shift with the hole comes from the cost in total energy of taking an electron from one atom's O 1s, In 3d, Ga 2p or Zn 2p shell and out of the cell, while the valence electrons relax, without spin, and the atoms and the other core electrons are held. That cost less the 1s level's depth is set against its mean over eight O, or two atoms of that metal, drawn at random from the perfect cell, and the difference is added to the initial-state shift. A defect's cell is aligned with the perfect one on the levels of the half of the atoms that lie furthest from the defect. The atoms described are any hydroxyl's O, the nearest metal to any H on metal and, where electrons are trapped, the nearby metal or pair of metals whose spheres gain most s electrons in r²SCAN. Beside an H, those must also match the metals that hold the electrons in our DFT code. If that leaves no O or no metal, the most changed one is added, which is that within 4 Å whose 1s level the defect moves most, up or down. In, Ga and Zn count as bonded to O within 2.65, 2.35 and 2.5 Å, and to H within 2.45, 2.2 and 2.25, and H to O within 1.3.", "film's_making": "The film is modelled by 7 cubic, periodic and stoichiometric cells of 161 atoms, with no surface and no hydrogen of their own. A learned potential cooled each from a melt, at 10 K/ps from 1,900 to 700 K, at no pressure. 1 more of this film's cells was dropped for beginning to crystallise. r²SCAN relaxed the cells to zero pressure, though a cube keeps a shear stress of about 1 GPa, and aged them: it put a vacancy (neutral, and +2) or a proton at each O, or a hydride beside each metal atom, relaxed, undid that and relaxed again, and kept any form that was over 0.04 eV lower with no O–O or metal–metal bond. A wider search can still find lower ones. A sputtered or ALD film isn't made so, and its structure may differ.", "known_errors": "An initial-state shift can have the wrong sign beside a defect: in our first 450 or so defects, r²SCAN's hole added 0.4 to 1.0 eV at a hydroxyl, and took 0.3 to 1.0 eV from a metal with trapped electrons, 0.2 ± 0.1 from a hydride's metal and 0.1 ± 0.2 from an O beside a vacancy. Beside a charged defect that was alone, with no free carriers, the shifts would be roughly 0.2 eV higher for each positive charge and lower for each negative one, which can be 100% of them, and that isn't added. The few drawn atoms leave the zero of the shifts with a hole unsure by about 0.04 eV, or 8% of a shift of 0.5 eV. In five defects' cells, a cutoff of 600 eV or four k-points moved r²SCAN's shifts by at most 0.01 eV, or 2% of their mean size. Between gases, such shifts were within about 5% of those of PySCF with all electrons, though each metal had only two or three gases. No larger cell was tried, and no second code has repeated a film.", "lab_check": "Against hydroxyls' measured O 1s shifts in eight crystalline hydroxides and oxyhydroxides, r²SCAN's were 14% (0.16 eV) off on average, mostly too small, which passes our bar of 25%. LAK's and HSE06's were 12% off. In amorphous InGaZnO₄, ZnGa₂O₄ and ZnAl₂O₄, seven separations of O 1s from a metal's line, less the same in that metal's own oxide, were 92% (0.23 eV) off in r²SCAN, which misses that bar, though the sources themselves scatter by 0.1 to 0.3 eV. The shifts of metal–metal bonds in GaSe and InSe had the right sign and were 33% too small, but are too few for a test. No shift at a vacancy or a hydride was checked.", "series": "XPS shifts: oxygen vacancies in amorphous In–Ga–Zn oxide (In:Ga:Zn = 2:1:2)", "cell": {"name": "cell 5, site 114, from a later search", "atoms_with_no_defect": "In28 Ga14 Zn28 O91", "side_Å": 12.76, "film's_density_g/cm³": 6.03}, "charge": "+2", "metals_about_the_vacant_site_in_the_perfect_film": "In2GaZn", "atoms_within_4_Å_of_the_defect_or_described_below,_by_their_numbers_in_this_cell,_xyz_in_Å": "the vacant site: 0.00 0.00 0.00; Zn 50: -1.17 -1.04 -1.29; O 100: -1.84 -1.11 0.56; O 86: 0.00 0.05 -2.29; Ga 37: 1.86 1.70 -0.01; In 17: -1.73 0.44 1.89; O 114: 2.60 0.16 -0.65; In 19: 1.83 -1.89 -0.58; O 147: 1.37 1.57 1.76; Ga 28: -0.32 1.86 -2.09; O 140: -0.08 -2.73 -1.02; O 70: 1.80 -1.81 1.48; O 122: -2.05 1.69 -1.39; O 111: 0.74 2.78 -0.90; O 146: -1.37 2.46 1.28; O 143: -0.35 -0.36 3.22; In 4: 1.80 -0.22 2.79; Zn 56: -1.15 -3.45 0.48; O 101: -2.94 -1.35 -2.05; Ga 33: -2.47 2.95 -0.16; O 72: 2.23 -1.68 -2.68", "about_this_form": ["A wider search in r²SCAN has since found a lower form at this site and charge."], "atoms": [{"line": "O 1s of atom 100", "is": "the most changed O within 4 Å", "neighbours_(and_how_many_O_each_metal_has)": "Zn at 1.97 Å (4 O), In at 2.05 Å (4 O), In at 2.17 Å (6 O), Zn at 2.44 Å (5 O)", "from_the_defect_Å": 2.22, "in_the_perfect_film": "In at 2.06 Å (6 O), In at 2.08 Å (5 O), Zn at 2.09 Å (5 O), Zn at 2.20 Å (5 O)", "moved_from_there_Å": 0.41, "initial-state_shift_in_r²SCAN_eV": 0.08, "of_which_the_change_from_the_perfect_film_eV": 0.71, "shift_with_the_hole_eV": {"r²SCAN": -0.02, "LAK": -0.02, "HSE06": -0.02}}, {"line": "Ga 2p of atom 37", "is": "the most changed metal within 4 Å", "neighbours": "O at 1.79, 1.82, 1.84 and 1.90 Å; nearest metal In at 2.83 Å", "from_the_defect_Å": 2.52, "in_the_perfect_film": "O at 1.81, 1.82, 1.83 and 1.86 Å; nearest metal Ga at 2.88 Å", "moved_from_there_Å": 0.72, "initial-state_shift_in_r²SCAN_eV": 0.21, "of_which_the_change_from_the_perfect_film_eV": 0.5, "shift_with_the_hole_eV": {"r²SCAN": 0.27, "LAK": 0.26, "HSE06": 0.27}}], "other_atoms_within_4_Å": {"columns": "the atom (and its neighbours), its distance from the defect in Å, its initial-state shift in r²SCAN, and the change in that from the perfect film, in eV", "rows": ["Zn 50 (4 O, was 5 O) 2.03 -0.21 0.32", "O 86 (InGaZn, was In2GaZn) 2.29 -0.12 0.07", "In 17 (4 O, was 5 O) 2.60 0.72 0.48", "O 114 (In2GaZn) 2.69 0.58 0.45", "In 19 (5 O, was 6 O) 2.69 -0.05 0.16", "O 147 (InGa2) 2.73 0.48 0.41", "Ga 28 (4 O) 2.82 -0.03 -0.13", "O 140 (In2Zn2) 2.92 0.18 0.23", "O 70 (In2Zn) 2.95 -0.27 0.17", "O 122 (Ga2Zn) 3.00 0.41 0.13", "O 111 (InGa2) 3.02 0.33 0.09", "O 146 (InGa2) 3.09 0.80 0.26", "O 143 (In3Zn) 3.26 0.72 0.25", "In 4 (5 O) 3.33 0.23 0.18", "Zn 56 (5 O) 3.67 -0.19 0.31", "O 101 (InZn3) 3.83 -0.13 0.14", "Ga 33 (4 O) 3.85 0.27 0.14", "O 72 (In2Zn2) 3.87 -0.27 -0.01"]}, "initial-state_shifts_in_r²SCAN_of_the_cell's_90_O": {"mean_change_from_the_perfect_film_of_the_12_within_4_Å_eV": 0.24, "greatest_eV": {"here": 1.34, "at_the_same_sites_in_the_perfect_film": 1.16}, "number_over_+0.8_eV": {"here": 4, "at_the_same_sites_in_the_perfect_film": 4}}, "rough_addition_to_the_shifts_beside_the_defect_if_it_were_alone,_with_no_background_or_free_carriers,_as_a_point_charge_in_the_film's_calculated_static_permittivity_eV": 0.4, "mean_seconds_for_one_hole_on_16_vCPUs,_with_the_last_two_starting_from_r²SCAN's_orbitals": {"the start in PBEsol": 204, "r²SCAN": 340, "LAK": 471, "HSE06": 2167}, "run_times": ["r²SCAN ground state, with core levels and field gradients, in VASP, 2 runs (160 to 161 atoms): 564 to 633 s each on 16 vCPUs (AMD EPYC).", "single points with a core hole in r²SCAN, then LAK, then HSE06, in VASP, 2 runs (160 atoms): 2,494 to 3,875 s each on 16 vCPUs (AMD EPYC, Intel Xeon).", "LAK ground state, with core levels and field gradients, in VASP (160 atoms): 807 s on 16 vCPUs (AMD EPYC).", "HSE06 ground state, with core levels and field gradients, in VASP (160 atoms): 3,555 s on 16 vCPUs (AMD EPYC)."]}